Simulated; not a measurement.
{"fragment": "CH3C(CH2)NH", "formula": "C3H6N", "face": "NiSi₂(111)", "about": "Part of a network of reactions for the thermal atomic layer deposition of NiSi2 on itself. The slab was cut from the crystal at rev-vdW-DF2's lattice (a = 5.437 Å), and is 10.9 Å thick, with its lowest 50% of atoms held and Si outermost. In rev-vdW-DF2 it had the lowest surface energy of 18 endings of 9 low-index faces that aren't polar, each in its smallest cell, at chemical potentials midway between those of the film's equilibria with its two neighbouring solids. In rev-vdW-DF2's tests of this slab with Cl, CO and an adatom, a finer k-mesh than the energies' moved an energy of adsorption by up to 0.02 eV (2.5%), a wider cell (where the site was the same) by 0.009 eV (1.1%), and more held layers by 0.01 eV (1.2%), where the percentages are of those energies' mean size.", "method": "Plane-wave PAW DFT. rev-vdW-DF2 made the structures and vibrations, from starts that learned potentials proposed, and r²SCAN+rVV10, optB88-vdW and RPBE are single points on those structures. optB88-vdW is close kin to rev-vdW-DF2, so their agreement shows little, and RPBE has no dispersion, so it binds large fragments too weakly. A star marks what is adsorbed. Each fragment is alone in its cell on a clean face, where a film that grows is crowded and rough. Energies are electronic, with no zero-point energy unless they say so. The slab is Ni36Si72, with its lowest 54 atoms held, in a cell of 1.15 nm² by 30 Å, with a dipole correction. Its k-mesh is 2×2 shifted for structures and 3×3 shifted for energies, which are extrapolated from a Gaussian smearing of 0.2 eV. Each energy had a search for lower electronic states. rev-vdW-DF2's also tested for a magnet, and the other methods have spin only where it found one. Free molecules and solids were relaxed in rev-vdW-DF2 too, in cells and meshes of their own, and each method has one cutoff for them and the slab. Atoms count as bonded within 1.22 times the sum of their covalent radii plus 0.1 Å, and hollows of different stacking aren't told apart. Wavenumbers are with the slab held still, so by the reduced mass the stretch of a bond to one of its atoms is too low, by up to about half where that atom is much the lighter.", "search": "The learned potential PET-MAD relaxed 112 starts, which were made by docking it at random sites. It then tried 64 changes to the lowest. Another learned potential relaxed 144 more starts. DFT relaxed 4 of the proposed structures.", "known_errors": ["Against 9 binding energies of H, O and small molecules on Ru, Rh and Ir, derived from measurements, the mean absolute error was 0.33 eV (29% of the mean size) in rev-vdW-DF2, 0.49 (43%) in r²SCAN+rVV10, 0.33 (29%) in optB88-vdW and 0.29 (25%) in RPBE. In rev-vdW-DF2, all of them were too strong. RPBE's error is mostly that of NH₃ and two alkanes, which it binds too weakly or not at all. In rev-vdW-DF2, 7 differences between them of over 0.2 eV (0.61 on average) were 25% off, and 100% had the right sign. So rev-vdW-DF2 missed our pass mark (0.2 eV and 25%, with differences under 50% off and 85% right in sign). Trends between faces are barely tested. No measured case had a halogen, a precursor or a large ligand, or was on Mo or a compound.", "A random 75 early fragments were searched again, about three times as hard and from another seed. In rev-vdW-DF2 that found a state over 0.1 eV lower (3% of a mean formation energy) in 6 of them, by at most 0.8 eV. The larger ones among them had had about 50 to 65 starts on PET-MAD, where later ones have 112."], "formation_energy_eV": {"reaction": "3 CH4(g) + NH3(g) → CH3C(CH2)NH* + 4.5 H2(g)", "rev-vdW-DF2": 2.07, "r²SCAN+rVV10": 2.34, "optB88-vdW": 1.99, "RPBE": 3.26, "range": "1.27 eV, 53% of their mean size (0.35 eV without RPBE)", "signs": "agree"}, "in_rev-vdW-DF2": {"bonded": "C to 1 Si; N to 1 Si", "bonds_to_the_slab_Å": {"C1–Si(s)": [2.09], "N9–Si(s)": [1.86]}, "own_bonds_Å": {"C1–C4": 1.44, "C4–C5": 1.49, "C4–N9": 1.34}, "bader_charge_e": -0.72, "bader_charges_e": {"C1": -0.43, "C4": 0.54, "C5": 0.01, "N9": -1.4}, "work_function_eV": {"clean": 4.74, "with_it": 3.79}, "largest_move_of_a_slab_atom_Å": 0.18, "poses_and_their_eV_above_it_on_the_structures_mesh": [["C to 1 Si; N to 1 Si", 0.0], ["C to 1 Si; N to 1 Si", 0.1], ["C to 1 Si (×2); N to 1 Si", 0.37]], "structure_Å": "C1 0.00 0.00 1.95; H2 0.36 0.75 2.66; H3 -1.05 0.20 1.67; C4 0.20 -1.35 2.39; C5 1.26 -1.65 3.39; H6 2.22 -1.72 2.84; H7 1.10 -2.62 3.89; H8 1.35 -0.86 4.14; N9 -0.40 -2.38 1.78; H10 -0.15 -3.30 2.19; Si(s) 0.78 0.55 0.08; Si(s) -1.00 -2.60 0.03"}, "run_times": ["a search for a fragment's poses with the learned potential PET-MAD (118 atoms): 1,509 s on 16 vCPUs (Intel Xeon).", "relaxations with a learned potential, and not DFT (118 atoms): 21 s on one shared H100.", "rev-vdW-DF2 relaxation of a slab, 5 runs (108 to 118 atoms): 33 to 498 s each on 16 vCPUs (AMD EPYC, Intel Xeon).", "rev-vdW-DF2 single point on a slab, with a search for lower electronic states, 3 runs (108 to 118 atoms): 26 to 398 s each on 16 vCPUs (AMD EPYC).", "r²SCAN+rVV10 single point on a slab, with a search for lower electronic states, 2 runs (108 to 118 atoms): 154 to 212 s each on 16 vCPUs (AMD EPYC).", "optB88-vdW single point on a slab, with a search for lower electronic states, 2 runs (108 to 118 atoms): 47 to 97 s each on 16 vCPUs (AMD EPYC).", "RPBE single point on a slab, with a search for lower electronic states, 2 runs (108 to 118 atoms): 34 to 49 s each on 16 vCPUs (AMD EPYC).", "rev-vdW-DF2 force constants of an adsorbate by finite differences in the DFT code, 2 runs (118 atoms): 672 to 805 s each on 16 vCPUs (AMD EPYC, Intel Xeon)."]}